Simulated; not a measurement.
{"formula": "Ni3Sb", "space_group": "Pm-3m", "property": "optical response and colour of a metal", "method": {"name": "r²SCAN", "program": "dft", "known_error": "In our tests on 21 metals, its reflectance near 633 nm missed the measured one by 4 percentage points in the median, but by 19 to 28 in copper, TiN and AuAl₂, and in an earlier test by 38 in VN."}, "notes": ["The spectrum is that of independent particles, without local fields or spin–orbit coupling. The free electrons' damping isn't calculated, but taken as 0.1 eV. The transitions between bands are smeared by 0.1 eV, and their lifetimes, which would smooth peaks and dips, are left out.", "A reflectance is a flat surface's at normal incidence, and the colour is that of its mirror reflection in daylight. They and ε are means over polarisations. The film is free-standing and has that mean ε, and the sunlight is AM1.5G. The sphere is far smaller than the wavelength, and a value for a range is a mean over photon energy.", "These are the figures of the magnetic order that is given, and can change much with that order. The plasma energy and colour can be far off if the moments are false.", "The lowest plasmon is taken as the first energy at which ε₁ rises through zero with an ε₂ under 2, or under 5 if that zero is sharp. The strongest peak of energy loss can lie far higher. Over 8 eV ε₁ often grazes zero, so the plasmon can be many eV wide, and another zero could have counted. Its energy hasn't been tested against measurement."], "caution": "The crystal's structure or ground state is in some doubt; see the notes after the results.", "values": {"unscreened_plasma_energy_of_free_electrons_eV": 4.2, "lowest_plasmon_eV": 16.76, "interband_onset_eV": null, "reflectance_percent": {"450 nm": 45, "550 nm": 57, "633 nm": 64, "650 nm": 65}, "permittivity_at_633_nm": {"ε1": -9.2, "ε2": 20}, "interband_ε2": {"0.5 eV": 22, "0.75 eV": 16, "1 eV": 30, "1.25 eV": 52, "1.5 eV": 42, "2 eV": 18, "3 eV": 9.0, "5 eV": 8.5}, "plasmonic_quality_−ε1/ε2_at_633_nm": 0.47, "colour_CIELAB": {"L*": 80, "a*": 1, "b*": 12, "C*": 12}, "sunlight_absorbed_by_an_opaque_piece_percent": 41, "daylight_through_a_10_nm_film_percent": 28, "absorption_of_a_small_sphere_in_water_um2_per_um3": {"400 to 700 nm": 20, "700 to 1350 nm": 3.2}, "mean_interband_ε2_from_800_to_2500_nm": 33}, "structure": {"cell": {"a": 3.693}, "sites": [["Ni", "3c", 0, 0.5, 0.5], ["Sb", "1a", 0, 0, 0]], "relaxed_in": "r²SCAN", "starting_structure": "a calculated one from the Open Quantum Materials Database"}, "ground_state": {"method": "r²SCAN", "program": "dft", "energy_above_hull_meV_per_atom": 40, "magnetic_order": "ferromagnetic", "kind_of_order_is_decided_in_this_method": false}, "notes_on_the_results": {"notes": ["The mean ε₁ first rises through zero at 0.73 eV, but with an ε₂ of 21 that is too damped to count as a plasmon. The lowest zero that is sharp, or has little loss, is the plasmon at 16.76 eV.", "Up to 8 eV, the mean ε₂ of the transitions between bands has local peaks of 53 at 1.3 eV, 12 at 3.9 eV and 10 at 5.9 eV. It is already over 1 at 0.3 eV, the lowest energy that is looked at, so no onset is given. A clear window, in which it stays under 1 just above the plasmon, is looked for only where the plasmon lies under 5 eV.", "Between 0.5 and 5 eV, a small sphere of it in water absorbs with its most prominent peak at 3.03 eV, where its cross-section for each volume is 31 μm² per μm³ and ε is 0.21 + 9.0i. By 5 eV that cross-section has risen further, to 45. The sphere's plasmon needs ε₁ near −3.5 and a small ε₂.", "The remaining notes are on the crystal's structure and ground state.", "Another structure of this formula, one built by analogy with a form of Pt₃Sb, in space group I4/mmm, lies 19 meV per atom below the crystal.", "Another structure of this formula, a measured one (COD 1537947) in space group Pmmn, lies 12 meV per atom below the crystal.", "The magnetic order is undecided, since the lowest states are too close to rank with confidence. DFT often gives a metal weak moments that the real one lacks, so this one's may not be real."]}, "run_times": {"this_property": ["r²SCAN single point with independent-particle optics (4 atoms, 4,394 k-points, 68 bands, k·p interpolation between the k-points, spin-polarised): 1.7 min on 4 vCPUs (Intel Xeon)."]}}